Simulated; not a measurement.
{"formula": "Cs3P6N11", "space_group": "P4_132", "property": "electric field gradients and quadrupole couplings", "method": {"name": "r²SCAN", "program": "dft", "known_error": "In our tests on 74 crystals, 83 quadrupole couplings of various elements lay typically 10% from the measured ones, and within 25% four times in five, though small ones can be far off."}, "notes": ["The gradients are for atoms at rest. Vzz is the tensor's principal value of largest size. A coupling is the size of eQVzz/h, for the isotope's tabulated quadrupole moment Q (Stone, IAEA, INDC(NDS)-0833, 2021). A site's number counts its element's sites in the structure's order.", "The remaining notes are on the crystal's structure and ground state.", "The gap in r²SCAN is typically 20 to 30% too narrow, by our tests."], "caution": "Some of these results are doubtful; see the notes after them.", "structure": {"cell": {"a": 10.682}, "sites": [["Cs", "4a", 0.375, 0.375, 0.375], ["Cs", "8c", 0.7711, 0.7711, 0.7711], ["P", "24e", 0.0424, 0.4503, 0.1815], ["N", "8c", 0.1932, 0.1932, 0.1932], ["N", "12d", 0.125, 0.1829, 0.4329], ["N", "24e", 0.0076, 0.3354, 0.2744]], "relaxed_in": "r²SCAN", "starting_structure": "a calculated one from the Materials Project"}, "values": {"sites": {"Cs1": {"Vzz_1e21_V_per_m2": -12.3, "asymmetry": 0.0, "isotope": "133Cs", "quadrupole_coupling_size_MHz": 1.02, "highest_NQR_line_MHz": 0.218}, "Cs2": {"Vzz_1e21_V_per_m2": 3.84, "asymmetry": 0.0, "isotope": "133Cs", "quadrupole_coupling_size_MHz": 0.318, "highest_NQR_line_MHz": 0.068}, "P": {"Vzz_1e21_V_per_m2": 4.54, "asymmetry": 0.74}, "N1": {"Vzz_1e21_V_per_m2": -7.72, "asymmetry": 0.0, "Vzz_axis": "along ⟨111⟩", "isotope": "14N", "quadrupole_coupling_size_MHz": 3.82, "highest_NQR_line_MHz": 2.86}, "N2": {"Vzz_1e21_V_per_m2": -4.8, "asymmetry": 0.95, "Vzz_axis": "at 88° to its shortest bond (to P)", "isotope": "14N", "quadrupole_coupling_size_MHz": 2.37, "highest_NQR_line_MHz": 2.34}, "N3": {"Vzz_1e21_V_per_m2": 6.27, "asymmetry": 0.25, "Vzz_axis": "at 23° to its shortest bond (to P)", "isotope": "14N", "quadrupole_coupling_size_MHz": 3.1, "highest_NQR_line_MHz": 2.52}}}, "ground_state": {"method": "r²SCAN", "program": "dft", "energy_above_hull_meV_per_atom": 0, "magnetic_order": "none"}, "notes_on_the_results": {"notes": ["By Löwdin's projections, N1's p orbital along the axis of Vzz holds 1.73 electrons, and the two across it 1.38 each on average; N2's p orbital along the axis of Vzz holds 1.65 electrons, and the two across it 1.40 each on average; N3's p orbital along the axis of Vzz holds 1.29 electrons, and the two across it 1.61 each on average. These counts move charge from anions to cations, so they compare only between sites with like neighbours, and to about 0.03 electron. In our tests such counts followed large changes of a gradient, but not always those of about 10%.", "Where the asymmetry is near 1, Vzz's sign and axis say little."]}, "run_times": {"this_property": ["r²SCAN single point with electric field gradients (80 atoms, 32 k-points): 27 s on 16 vCPUs (AMD EPYC).", "r²SCAN single point (80 atoms, 32 k-points): 43 s on 16 vCPUs (AMD EPYC).", "Together these used 19 vCPU-minutes."]}}